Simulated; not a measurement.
{"film": "amorphous In–Zn oxide (In:Zn = 2:1)", "defect": "one added H", "method": "Plane-wave PAW DFT in VASP 6.6.1, with the potentials In_d, Ga_d_GW, Zn, O and H, at 450 eV, in a periodic amorphous cell of about 72 metal atoms, made self-consistent at the one k-point (¼, ¼, ¼). Each run begins with a rough one in PBEsol, which in a charged cell gives a BRMIX warning, as it starts from neutral atoms. Every run is a single point at a structure that r²SCAN relaxed in our DFT code, in a cell that a learned potential had quenched. A defect's structure is a minimum from a search about one site. It needn't be the lowest there, nor its charge the stable one. The cell has one defect for about 100 O, and a uniform background cancels any charge. Its O are matched to the perfect film's by the least movement, which also names any vacant site, and a distance from the defect is from the nearest of that site and its H. r²SCAN and LAK are meta-GGAs, and HSE06 is a screened hybrid. A quadrupole coupling, as NMR sees it, is C_Q = eQV_zz/h, where V_zz is the largest principal value in size of the electric field gradient at the nucleus, with the atoms at rest and no spin. η is that tensor's asymmetry, from 0 to 1, and near 1 the sign of C_Q means little. Q is 2.85783 for ²H, −25.58 for ¹⁷O, 772 for ¹¹⁵In, 107 for ⁷¹Ga and 122 for ⁶⁷Zn, in mb (Pyykkö, Mol. Phys. 116, 1328, 2018), the last good to 8%. The cores are frozen, so their polarisation is left out. The atoms described are any H, any hydroxyl's O, the nearest metal to any H on metal and, where electrons are trapped, the nearby metal or pair of metals whose spheres gain most s electrons in r²SCAN. Beside an H, those must also match the metals that hold the electrons in our DFT code. If that leaves no O or no metal, the most changed one is added, which is that within 4 Å whose 1s level the defect moves most, up or down. In, Ga and Zn count as bonded to O within 2.65, 2.35 and 2.5 Å, and to H within 2.45, 2.2 and 2.25, and H to O within 1.3.", "film's_making": "The film is modelled by 8 cubic, periodic and stoichiometric cells of 168 atoms, with no surface and no hydrogen of their own. A learned potential cooled each from a melt, at 30 K/ps from 1,900 to 700 K, at no pressure. Most compositions were cooled more slowly, but those like this one then tend to crystallise. r²SCAN relaxed the cells to zero pressure, though a cube keeps a shear stress of about 1 GPa, and aged them: it put a vacancy (neutral, and +2) or a proton at each O, or a hydride beside each metal atom, relaxed, undid that and relaxed again, and kept any form that was over 0.04 eV lower with no O–O or metal–metal bond. A wider search can still find lower ones. A sputtered or ALD film isn't made so, and its structure may differ.", "known_errors": "Against PySCF's r²SCAN with all electrons in 11 small molecules, the gradients at In, Ga and Zn were on average 10 to 12% too small with the usual potentials, and 2 to 4% with semicore ones, which free the next s and p shells. With either they were about 4% too small at O, and 3% too large at H. In four cells of amorphous InGaZnO₄, semicore potentials raised In's by 10%, Ga's by 9% and Zn's by 4%. No value here is corrected for that. In five defects' cells with the usual potentials, a cutoff of 600 eV or four k-points moved an element's in r²SCAN by under 1% on average. No larger cell was tried, and no second code has repeated a film.", "lab_check": "Against seven measured couplings of Zn, Ga and O in crystalline oxides and hydroxides, r²SCAN's median miss was 20%, which misses our bar of 15%, LAK's 20% and HSE06's 18%. r²SCAN's were 20 to 26% too small at three Ga, 43% at the one Zn, and up to 17% too large at three O. With semicore potentials, which we tried afterwards, its median miss was 18%. We found none at In or H, or in a film.", "series": "Quadrupole couplings: added H atoms in amorphous In–Zn oxide (In:Zn = 2:1)", "cell": {"name": "cell 8, site 105", "atoms_with_no_defect": "In48 Zn24 O96", "side_Å": 13.08, "film's_density_g/cm³": 6.48}, "charge": "−1", "hydrogen_is": "H on metal", "atoms_within_4_Å_of_the_defect_or_described_below,_by_their_numbers_in_this_cell,_xyz_in_Å": "H 168: 0.00 0.00 0.00; In 42: 0.39 -0.02 -1.79; In 37: 0.10 1.97 0.66; In 18: -2.23 0.00 0.79; O 158: -1.68 -1.69 -0.46; O 137: 1.64 1.68 -0.74; O 95: -0.67 0.54 2.36; O 161: -1.77 1.87 -0.09; O 84: 1.37 -1.90 -1.14; Zn 67: 1.53 -2.44 0.71; O 166: 2.16 -1.02 1.84; Zn 66: 1.31 0.44 2.78; O 105: -1.57 0.46 -2.63; O 103: 1.71 2.35 2.06; O 125: 0.99 1.21 -3.35; In 45: -0.23 -3.07 -2.08; Zn 70: 3.00 2.23 0.58; O 143: 0.11 -1.51 -3.48; In 30: -1.87 -3.31 0.85; O 85: -3.86 0.12 -0.71; O 75: -2.69 -1.66 2.33; In 10: -3.00 1.80 -1.80; O 157: 0.15 -3.54 1.75", "about_this_form": ["This form came from a search for H on metal, which usually isn't the lowest at this charge: in r²SCAN a hydroxyl beside a metal–metal bond is often lower."], "nuclei": [{"nucleus": "²H of atom 168", "is": "an H on metal", "neighbours_(and_how_many_O_each_metal_has)": "In at 1.83 Å (5 O), In at 2.08 Å (5 O), In at 2.37 Å (6 O); nearest O at 2.42 and 2.46 Å", "C_Q_MHz": {"r²SCAN": 0.039, "LAK": 0.041, "HSE06": 0.04}, "η": {"r²SCAN": 0.46, "LAK": 0.47, "HSE06": 0.46}}, {"nucleus": "¹⁷O of atom 161", "is": "the most changed O within 4 Å", "neighbours_(and_how_many_O_each_metal_has)": "In at 2.02 Å (5 O), In at 2.11 Å (6 O), In at 2.12 Å (6 O)", "from_the_defect_Å": 2.58, "in_the_perfect_film": "In at 2.02 Å (5 O), In at 2.12 Å (6 O), In at 2.24 Å (6 O), In at 2.25 Å (6 O)", "moved_from_there_Å": 0.96, "in_the_perfect_film_in_r²SCAN": {"C_Q_MHz": -1.16, "η": 0.67}, "C_Q_MHz": {"r²SCAN": 4.45, "LAK": 4.13, "HSE06": 4.72}, "η": {"r²SCAN": 0.46, "LAK": 0.41, "HSE06": 0.48}}, {"nucleus": "¹¹⁵In of atom 42", "is": "the nearest metal to an H on metal", "neighbours": "O at 2.07, 2.19, 2.22, 2.27 and 2.35 Å; H at 1.83 Å; nearest metal In at 3.12 Å", "from_the_defect_Å": 1.83, "in_the_perfect_film": "O at 2.08, 2.20, 2.21, 2.25, 2.26 and 2.32 Å; nearest metal In at 3.13 Å", "moved_from_there_Å": 0.21, "in_the_perfect_film_in_r²SCAN": {"C_Q_MHz": -86, "η": 0.61}, "C_Q_MHz": {"r²SCAN": -294, "LAK": -293, "HSE06": -307}, "η": {"r²SCAN": 0.26, "LAK": 0.26, "HSE06": 0.26}}], "other_atoms_within_4_Å": {"columns": "the atom (and its neighbours), its distance from the defect in Å, C_Q in MHz in the perfect film in r²SCAN, the same here in r²SCAN, LAK and HSE06, and η here in r²SCAN", "rows": ["In 37 (5 O and 1 H, was 5 O) 2.08 352 371 365 388 0.53", "In 18 (6 O and 1 H, was 6 O) 2.37 120 -148 -146 -156 0.91", "O 158 (In4) 2.42 1.89 2.52 2.45 2.62 0.34", "O 137 (In2Zn2) 2.46 2.39 -1.91 -1.77 -2.10 0.77", "O 95 (In2Zn2) 2.52 4.54 3.60 3.37 3.80 0.30", "O 84 (In2Zn2) 2.61 2.41 2.70 2.61 2.79 0.45", "Zn 67 (4 O) 2.97 24.6 27.5 28.0 27.9 0.27", "O 166 (InZn2) 3.02 5.31 5.45 5.07 5.67 0.31", "Zn 66 (4 O) 3.10 22.9 16.5 16.9 16.8 0.62", "O 105 (In4) 3.10 -1.56 2.41 2.23 2.50 0.11", "O 103 (In2Zn2) 3.56 -2.30 -2.31 -2.22 -2.42 0.86", "O 125 (In3Zn) 3.69 3.24 4.07 3.86 4.30 0.42", "In 45 (6 O) 3.71 214 277 273 290 0.60", "Zn 70 (4 O) 3.79 21.0 23.1 23.5 23.5 0.31", "O 143 (In4) 3.79 1.63 1.86 1.78 1.95 0.55", "In 30 (6 O) 3.90 156 -188 -187 -199 0.99", "O 85 (In4) 3.93 -2.35 -2.50 -2.42 -2.58 0.48", "O 75 (In3Zn) 3.93 -2.65 -2.55 -2.34 -2.76 0.46", "In 10 (6 O) 3.93 185 106 104 112 0.70", "O 157 (In3Zn) 3.95 -3.52 -3.47 -3.25 -3.74 0.26"]}, "run_times": ["r²SCAN ground state, with core levels and field gradients, in VASP, 2 runs (168 to 169 atoms): 753 to 760 s each on 16 vCPUs (AMD EPYC, Intel Xeon).", "LAK ground state, with core levels and field gradients, in VASP (169 atoms): 697 s on 16 vCPUs (Intel Xeon).", "HSE06 ground state, with core levels and field gradients, in VASP (169 atoms): 2,624 s on 16 vCPUs (AMD EPYC)."]}